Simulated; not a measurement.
{"material": "amorphous SiO₂/largely crystalline HfO₂ with an oxide layer of 50% La and 50% U", "family": "dipole layers between amorphous silica and largely crystalline hafnia", "design": {"dopant": "U", "codopant": "La", "share": 50}, "added_cations_1e14_per_cm2": {"La": 3.63, "U": 3.63}, "method": "Learned potentials made this structure. NEP89 quenched the two films, and PET-MAD relaxed them, and then, with every mass set to 25 u, melted the middle of the stack at 5000 K, held it at 3200 K for 4.5 ps, cooled it to 1400 K in 9 ps and then to 100 K, and relaxed it. r²SCAN at 500 eV (PAW, Γ point, dipole correction) then relaxed it for up to 12 steps, towards 0.12 eV/Å. Atoms tagged 0 stayed where the potentials put them, and those tagged 2 moved as one body. The undoped stacks' and crystalline oxides' values were calculated beforehand in the DFT code, with the same PAW files. A threshold shift is the vacuum step of a blank, which is the same stack with a layer of HfO₂, less this stack's.", "check_against_measurements": "This method missed its check: for six elements, differences between mean shifts were 0.32 V off, where 0.25 was allowed and predicting no change gives 0.44. That supports a large change's direction, and not its size. The other quantities are unchecked. No measured shift was compared for U.", "limits": "There is no silicon channel, gate metal or fixed charge, and the layer was put at the interface by hand. The potentials have no explicit long-range electrostatics. PET-MAD's energies favour large dipoles more than r²SCAN's do, so it probably exaggerates differences between layers. The slab's free faces can set its gap. The melt's height is fixed by an assumed volume for each oxide, which the added thickness mostly repeats.", "note": "This is one small glass. Its step scatters from glass to glass by 0.6 to 1.2 V, depending on the layer, so only the mean of many is a prediction. A state's shares are as the DFT code divides it among the atoms, and another division would give other shares.", "zero_of_the_shifts": "The blank only adds HfO₂ to HfO₂, which should shift nothing, yet its vacuum step lies 0.26 ± 0.05 V from that of the stack with no layer, for an unknown cause. So the zero of these shifts is unsure by about that much, and those from the blank were mostly more negative than the measured ones.", "threshold_shift_of_all_cells_V": {"mean": -0.339, "standard_error": 0.064, "cells": 125, "mean_from_the_stack_with_no_layer": -0.081}, "r2SCAN": {"vacuum_step_hafnia_less_silica_eV": -1.511, "slab_gap_eV": 1.687, "highest_filled_state_shares": {"O": 0.95, "Si": 0.0, "Hf": 0.04, "La": 0.0, "U": 0.0}, "lowest_empty_state_shares": {"O": 0.08, "Si": 0.0, "Hf": 0.0, "La": 0.0, "U": 0.92}, "threshold_shift_V": 0.366, "largest_force_left_eV_per_angstrom": 0.059, "dopants": {"La": {"effective_coordination_number": 5.95, "oxygen_bond_angstrom": 2.476, "share_of_its_oxygens_on_Si": 0.22, "share_of_its_oxygens_on_Hf": 0.52}, "U": {"effective_coordination_number": 4.65, "oxygen_bond_angstrom": 2.025, "share_of_its_oxygens_on_Si": 0.28, "share_of_its_oxygens_on_Hf": 0.28}}, "Si_O_Si_bridges": 44, "oxygens_on_one_Si": 8, "O_O_bonds": 0}, "structure_from_the_learned_potentials": {"cell_angstrom": [10.5, 10.5, 30.0], "elements": "O O O O O O O O O Si O O Si Si O Si Si Si O O O O O O O Si O O O O O Si O O O O O O O O O O Si Si Si O Si O O O Si O O O Si Si O O Si Si Si O Si O Si Si O O Si O Si Si O Hf O O Hf Hf Hf O O Hf Hf O O O O Hf O O O O Hf Hf Hf Hf Hf O O O O Hf Hf O O O Hf O Hf O O O Hf Hf O O Hf O O Hf O Hf O O O Hf Hf O O O O O O Hf O O O O O O O O O O La O O O O La O La La U O O U O O O O O U U O O O O O O", "tags": "01101110110101000101001000100111001000011100110111111101000100000100111121112212122111121122111111222112222212221121222222121221111122122212111111111111111111111111111111", "positions_angstrom": [[2.528, 2.356, 7.785], [3.452, 8.843, 10.072], [9.462, 8.201, 10.374], [9.384, 2.866, 5.512], [2.902, 4.388, 11.25], [0.771, 3.728, 12.448], [10.402, 2.61, 14.664], [5.701, 1.542, 8.17], [4.876, 1.94, 10.678], [1.984, 8.221, 9.858], [9.777, 0.232, 5.781], [1.626, 7.239, 11.069], [1.121, 2.605, 8.559], [6.688, 0.732, 13.621], [4.651, 5.591, 5.242], [5.046, 5.304, 8.396], [5.757, 1.38, 6.557], [9.937, 9.61, 9.76], [10.267, 6.33, 7.597], [9.348, 0.391, 10.522], [6.161, 8.542, 7.899], [0.676, 4.146, 8.402], [8.951, 0.11, 18.93], [8.3, 8.687, 6.23], [2.06, 7.514, 8.383], [2.782, 2.344, 6.166], [4.229, 10.291, 12.073], [6.246, 7.569, 5.456], [6.214, 5.723, 7.364], [8.942, 4.541, 13.659], [1.043, 9.558, 9.802], [9.901, 3.28, 13.27], [2.756, 3.814, 5.478], [6.211, 10.37, 6.083], [7.416, 2.208, 10.104], [10.495, 1.789, 7.717], [9.468, 9.701, 8.236], [2.093, 6.323, 6.073], [4.251, 1.66, 5.944], [5.918, 8.799, 10.529], [1.343, 2.356, 10.15], [7.399, 6.895, 9.61], [6.706, 8.83, 6.402], [8.045, 3.649, 6.098], [4.484, 8.924, 11.283], [5.345, 1.664, 13.354], [3.29, 5.213, 6.061], [2.837, 2.003, 12.346], [1.834, 5.437, 19.106], [4.879, 6.624, 9.324], [4.33, 1.4, 12.102], [5.59, 3.997, 9.208], [8.551, 6.531, 12.045], [6.956, 6.466, 14.069], [1.117, 7.121, 7.111], [8.294, 1.39, 11.218], [1.428, 1.684, 5.517], [7.371, 4.934, 5.27], [9.78, 4.975, 8.364], [1.972, 3.108, 11.472], [6.162, 5.963, 5.759], [6.855, 2.518, 6.122], [9.676, 9.382, 6.665], [8.59, 4.231, 7.538], [10.389, 1.69, 6.085], [6.08, 7.748, 9.302], [3.717, 4.89, 7.591], [0.492, 8.458, 6.42], [8.738, 6.775, 10.482], [9.424, 5.432, 9.87], [5.9, 2.433, 9.524], [8.449, 6.088, 13.584], [3.544, 8.973, 24.758], [3.49, 4.087, 19.36], [5.282, 2.729, 18.769], [1.911, 8.092, 19.033], [1.795, 2.572, 24.328], [1.796, 7.822, 24.325], [0.02, 4.11, 19.261], [7.047, 6.532, 24.694], [6.6, 0.69, 16.972], [3.544, 5.158, 23.227], [5.295, 7.821, 24.326], [7.001, 2.704, 20.834], [2.003, 4.674, 14.919], [3.429, 1.685, 15.901], [3.543, 7.918, 21.032], [0.049, 10.408, 23.227], [0.142, 4.065, 17.182], [8.608, 2.787, 18.804], [0.043, 3.723, 24.751], [5.294, 9.288, 22.938], [1.746, 1.587, 20.645], [5.346, 1.443, 20.682], [5.275, 6.768, 20.575], [0.105, 9.376, 19.363], [7.05, 4.11, 19.457], [4.805, 7.904, 18.865], [0.046, 6.534, 24.694], [3.547, 1.283, 24.7], [1.796, 4.037, 22.936], [4.854, 1.274, 17.387], [3.472, 9.349, 19.569], [8.798, 9.292, 22.934], [1.798, 1.31, 22.746], [8.799, 6.563, 22.74], [8.795, 2.57, 24.321], [0.046, 8.975, 24.752], [8.726, 1.396, 20.517], [7.042, 3.721, 24.747], [5.292, 1.309, 22.74], [7.046, 1.282, 24.691], [8.817, 6.784, 20.507], [1.789, 6.768, 20.638], [5.295, 6.56, 22.742], [7.063, 7.804, 20.337], [5.294, 2.571, 24.321], [8.795, 4.04, 22.933], [8.801, 1.312, 22.738], [0.045, 5.157, 23.226], [1.798, 6.559, 22.742], [7.046, 10.405, 23.225], [10.474, 0.155, 21.075], [3.545, 3.724, 24.754], [0.479, 9.547, 17.289], [7.044, 5.157, 23.226], [3.545, 10.406, 23.231], [0.054, 5.386, 21.001], [9.236, 7.907, 18.574], [3.548, 5.378, 21.035], [3.601, 2.631, 20.789], [1.812, 0.127, 19.314], [1.798, 9.286, 22.934], [8.797, 7.824, 24.322], [7.046, 0.209, 21.078], [3.545, 6.532, 24.698], [0.046, 1.282, 24.698], [5.293, 4.038, 22.931], [3.588, 0.151, 21.16], [7.046, 8.973, 24.751], [0.738, 9.775, 14.781], [1.8, 2.902, 19.037], [7.034, 5.379, 21.081], [9.509, 6.911, 14.53], [3.498, 6.626, 17.108], [7.31, 0.502, 12.134], [0.022, 7.929, 20.824], [9.11, 2.388, 12.182], [7.72, 1.402, 14.628], [2.482, 6.025, 12.69], [6.245, 9.693, 14.09], [8.918, 1.385, 16.497], [6.985, 9.065, 18.292], [2.199, 10.242, 15.893], [10.432, 2.652, 20.693], [8.526, 9.158, 16.168], [1.674, 3.268, 16.104], [5.122, 0.144, 19.127], [3.34, 4.288, 17.266], [3.438, 8.989, 14.963], [5.317, 5.29, 19.093], [8.716, 5.298, 19.118], [5.348, 7.881, 14.417], [10.044, 8.054, 16.197], [4.386, 7.733, 12.406], [1.002, 1.489, 16.734], [3.564, 10.048, 17.361], [1.241, 7.235, 16.214], [5.676, 7.86, 16.363], [4.11, 6.4, 14.741]]}, "structure_after_r2SCAN": {"cell_angstrom": [10.5, 10.5, 30.0], "elements": "O O O O O O O O O Si O O Si Si O Si Si Si O O O O O O O Si O O O O O Si O O O O O O O O O O Si Si Si O Si O O O Si O O O Si Si O O Si Si Si O Si O Si Si O O Si O Si Si O Hf O O Hf Hf Hf O O Hf Hf O O O O Hf O O O O Hf Hf Hf Hf Hf O O O O Hf Hf O O O Hf O Hf O O O Hf Hf O O Hf O O Hf O Hf O O O Hf Hf O O O O O O Hf O O O O O O O O O O La O O O O La O La La U O O U O O O O O U U O O O O O O", "tags": "01101110110101000101001000100111001000011100110111111101000100000100111121112212122111121122111111222112222212221121222222121221111122122212111111111111111111111111111111", "positions_angstrom": [[2.528, 2.356, 7.785], [3.469, 8.876, 9.991], [9.518, 8.141, 10.354], [9.384, 2.866, 5.512], [2.85, 4.384, 11.22], [0.698, 3.769, 12.361], [10.343, 2.553, 14.484], [5.701, 1.542, 8.17], [4.806, 1.961, 10.662], [1.992, 8.263, 9.824], [9.777, 0.232, 5.781], [1.645, 7.303, 11.056], [1.121, 2.605, 8.559], [6.568, 0.687, 13.618], [4.651, 5.591, 5.242], [5.046, 5.304, 8.396], [5.757, 1.38, 6.557], [9.93, 9.576, 9.754], [10.267, 6.33, 7.597], [9.266, 0.3, 10.534], [6.161, 8.542, 7.899], [0.676, 4.146, 8.402], [8.494, -0.108, 18.835], [8.3, 8.687, 6.23], [2.06, 7.514, 8.383], [2.782, 2.344, 6.166], [4.163, 10.294, 12.014], [6.246, 7.569, 5.456], [6.214, 5.723, 7.364], [8.79, 4.469, 13.525], [1.038, 9.587, 9.798], [9.816, 3.273, 13.133], [2.756, 3.814, 5.478], [6.211, 10.37, 6.083], [7.355, 2.162, 10.104], [10.495, 1.789, 7.717], [9.468, 9.701, 8.236], [2.093, 6.323, 6.073], [4.251, 1.66, 5.944], [5.927, 8.794, 10.522], [1.307, 2.325, 10.143], [7.421, 6.904, 9.541], [6.706, 8.83, 6.402], [8.045, 3.649, 6.098], [4.474, 8.946, 11.22], [5.254, 1.654, 13.341], [3.29, 5.213, 6.061], [2.765, 2.01, 12.336], [1.405, 5.219, 18.95], [4.888, 6.621, 9.329], [4.256, 1.403, 12.073], [5.584, 4.002, 9.217], [8.422, 6.545, 12.003], [6.823, 6.386, 14.044], [1.117, 7.121, 7.111], [8.215, 1.316, 11.192], [1.428, 1.684, 5.517], [7.371, 4.934, 5.27], [9.78, 4.975, 8.364], [1.924, 3.104, 11.436], [6.162, 5.963, 5.759], [6.855, 2.518, 6.122], [9.676, 9.382, 6.665], [8.59, 4.231, 7.538], [10.389, 1.69, 6.085], [6.085, 7.743, 9.288], [3.717, 4.89, 7.591], [0.492, 8.458, 6.42], [8.722, 6.758, 10.45], [9.42, 5.404, 9.882], [5.856, 2.432, 9.519], [8.295, 6.014, 13.506], [3.08, 8.728, 24.626], [3.05, 3.842, 19.28], [4.857, 2.492, 18.678], [1.399, 7.907, 18.939], [1.331, 2.327, 24.196], [1.332, 7.576, 24.194], [-0.412, 3.886, 19.139], [6.583, 6.287, 24.563], [6.227, 0.485, 16.883], [3.08, 4.912, 23.096], [4.831, 7.575, 24.195], [6.547, 2.478, 20.729], [1.643, 4.714, 15.053], [3.096, 1.396, 15.745], [3.089, 7.686, 20.888], [-0.415, 10.162, 23.095], [-0.306, 3.73, 17.075], [8.136, 2.546, 18.69], [-0.421, 3.478, 24.62], [4.83, 9.042, 22.807], [1.298, 1.354, 20.528], [4.897, 1.198, 20.566], [4.824, 6.536, 20.441], [-0.334, 9.168, 19.29], [6.592, 3.877, 19.342], [4.345, 7.655, 18.716], [-0.418, 6.288, 24.562], [3.083, 1.038, 24.569], [1.332, 3.791, 22.804], [4.484, 1.041, 17.286], [3.01, 9.11, 19.43], [8.334, 9.046, 22.803], [1.334, 1.065, 22.614], [8.335, 6.317, 22.608], [8.331, 2.325, 24.189], [-0.418, 8.729, 24.62], [8.258, 1.179, 20.423], [6.578, 3.476, 24.616], [4.828, 1.063, 22.608], [6.582, 1.036, 24.56], [8.374, 6.54, 20.396], [1.327, 6.542, 20.505], [4.831, 6.314, 22.611], [6.623, 7.56, 20.201], [4.83, 2.326, 24.19], [8.331, 3.794, 22.801], [8.337, 1.066, 22.607], [-0.419, 4.911, 23.094], [1.334, 6.313, 22.611], [6.582, 10.16, 23.094], [10.024, -0.069, 20.956], [3.081, 3.479, 24.622], [-0.083, 9.528, 17.16], [6.58, 4.911, 23.094], [3.081, 10.161, 23.1], [-0.385, 5.159, 20.86], [8.858, 7.677, 18.434], [3.096, 5.148, 20.904], [3.16, 2.396, 20.687], [1.363, -0.078, 19.173], [1.334, 9.04, 22.802], [8.333, 7.578, 24.191], [6.585, -0.032, 20.937], [3.081, 6.286, 24.566], [-0.418, 1.037, 24.566], [4.829, 3.793, 22.8], [3.134, -0.092, 21.017], [6.582, 8.727, 24.62], [0.411, 9.607, 14.616], [1.363, 2.686, 18.942], [6.563, 5.146, 20.948], [9.409, 6.766, 14.458], [3.224, 6.328, 16.912], [7.237, 0.468, 12.152], [-0.449, 7.705, 20.735], [9.077, 2.334, 12.082], [7.576, 1.337, 14.66], [2.313, 5.987, 12.654], [6.068, 9.657, 14.054], [8.64, 1.235, 16.614], [6.586, 8.846, 18.192], [1.877, 10.004, 15.72], [9.971, 2.421, 20.552], [8.1, 8.777, 16.011], [1.351, 3.098, 15.989], [4.675, -0.099, 18.994], [2.984, 3.959, 17.165], [3.245, 8.91, 14.706], [4.861, 5.063, 18.943], [8.268, 5.057, 19.001], [5.176, 7.82, 14.322], [9.75, 7.906, 16.151], [4.354, 7.727, 12.332], [0.714, 1.289, 16.549], [3.156, 9.785, 17.217], [1.158, 7.484, 16.116], [5.356, 7.715, 16.265], [3.937, 6.282, 14.599]]}, "run_times": ["melt and quench of 2 cells with the learned potential PET-MAD, 64 runs (170 atoms): 2,102 to 7,234 s each on 4 vCPUs (AMD EPYC, Intel Xeon).", "r²SCAN relaxation, 128 runs (170 atoms): 391 to 4,549 s each on 16 vCPUs (AMD EPYC, Intel Xeon).", "HSE06 single point, 4 runs (170 atoms): 601 to 2,364 s each on 16 vCPUs (AMD EPYC, Intel Xeon)."]}